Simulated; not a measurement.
{"material": "amorphous La₁O₀.₉₁N₀.₃₉ on 4H-SiC", "family": "amorphous insulators on GaN and silicon carbide", "design": {"channel": "4H-SiC", "host": "La", "guest": null, "share": 0.3, "nitrogen": 0.3}, "what": "one periodic stack of amorphous La₁O₀.₉₁N₀.₃₉ and 4H-SiC(0001), with two interfaces", "formula": "La38C120H24N18O42Si120", "method": "Quenched from the melt with the learned potential PET-MAD, and partly relaxed in r²SCAN with the channel's inner planes held. The barriers use this stack's line-up, HSE06 edges for the channel, and dielectric-dependent PBE0 edges for the vibrating glass. The channel is two mirrored halves, whose backs are capped with hydrogen and face each other across a gap.", "check_against_measurements": {"summary": "Barriers for holes were compared with 18 photoemission values from three groups, mostly of simple oxides on GaN. A change of insulator within one group's values was 0.63 eV off, against 1.03 eV for predicting no change, but among the metal oxides alone it was hardly better than predicting no change. Barriers for electrons failed the same check (1.6 eV off, no better than no change), and oxynitrides, the interface's own dipole and the other properties are unchecked.", "properties": {"barrier for holes": {"bar": "missed, with an error in a change of 0.63 eV, where 0.5 was allowed and predicting no change gives 1.03", "least_change_taken_as_resolved": "0.65 eV"}}, "failed": {"barrier for electrons": "an error in a change of 1.63 eV, against a bar of 0.50 and 1.60 for predicting no change"}}, "known_limit": "Against 12 measured cases on GaN and SiC, ten of this method's conduction edges were within about 0.8 eV, as often high as low. MgO's was about 3 eV too low, and that of an oxide of Al and Ti 1.5 eV too high. So a change in the barrier for electrons between insulators was no better than predicting none.", "caveats": ["By our own rule, a cell is partly crystallised if its cations' strongest Bragg peak is over half a perfect crystal's. Glassy ones have 0.15 to 0.4 of it, and some lie between.", "The hybrid's gaps of these glasses can miss those of real films by about 2 eV either way. Silica's is 9.9 eV against a measured 8.9 (Afanas'ev and Stesmans, 2000), and MgO's barriers on GaN are 2.3 eV for holes and 0.1 for electrons, against a measured 1.2 and 2.8 (Supardan and colleagues, 2019)."], "quench_ps": 13.8, "partly_crystallised": false, "strongest_bragg_peak_of_the_cations": 0.342, "barriers_ev": {"electrons": -0.536, "holes": 0.2}, "r2scan_gap_at_one_k_point_ev": 1.379, "largest_force_left_ev_angstrom": 0.134, "structure_from_learned_potential": {"lattice_angstrom": [[9.228, 5.328, 0.0], [-9.228, 5.328, 0.0], [0.0, 0.0, 48.709]], "sites_fractional": [["Si", 0.0014, 0.5089, 0.5644], ["Si", 0.1626, 0.8395, 0.563], ["Si", 0.0017, 0.0092, 0.5645], ["Si", 0.1842, 0.3349, 0.5657], ["Si", 0.3296, 0.6667, 0.5628], ["Si", 0.3411, 0.1669, 0.5635], ["Si", 0.5029, 0.5042, 0.5574], ["Si", 0.6532, 0.8218, 0.5633], ["Si", 0.4915, 0.9908, 0.5631], ["Si", 0.6715, 0.3435, 0.5636], ["Si", 0.8351, 0.6761, 0.5626], ["Si", 0.8231, 0.1599, 0.5652], ["C", 0.165, 0.6706, 0.5501], ["C", 0.3325, 0.9997, 0.5495], ["C", 0.1737, 0.169, 0.5502], ["C", 0.3346, 0.5036, 0.5491], ["C", 0.4947, 0.8306, 0.549], ["C", 0.5027, 0.3353, 0.5496], ["C", 0.6689, 0.6682, 0.5478], ["C", 0.8265, 0.9971, 0.5512], ["C", 0.6617, 0.1676, 0.5516], ["C", 0.8361, 0.5062, 0.5502], ["C", 0.9993, 0.8407, 0.5497], ["C", 0.002, 0.3334, 0.5543], ["Si", 0.1661, 0.6675, 0.5113], ["Si", 0.3327, 0.9996, 0.511], ["Si", 0.1677, 0.1668, 0.5116], ["Si", 0.3331, 0.5003, 0.5105], ["Si", 0.4991, 0.8331, 0.5108], ["Si", 0.5004, 0.3332, 0.5106], ["Si", 0.6676, 0.6674, 0.5099], ["Si", 0.8319, 0.9995, 0.512], ["Si", 0.6658, 0.1666, 0.5118], ["Si", 0.8342, 0.5012, 0.5112], ["Si", 1.0, 0.835, 0.5112], ["Si", 0.0005, 0.3329, 0.5127], ["C", 0.1667, 0.5, 0.4981], ["C", 0.3333, 0.8333, 0.4981], ["C", 0.1667, 1.0, 0.4981], ["C", 0.3333, 0.3333, 0.4981], ["C", 0.5, 0.6667, 0.4981], ["C", 0.5, 0.1667, 0.4981], ["C", 0.6667, 0.5, 0.4981], ["C", 0.8333, 0.8333, 0.4981], ["C", 0.6667, 1.0, 0.4981], ["C", 0.8333, 0.3333, 0.4981], ["C", 0.0, 0.6667, 0.4981], ["C", 0.0, 0.1667, 0.4981], ["Si", 0.1667, 0.5, 0.4592], ["Si", 0.3333, 0.8333, 0.4592], ["Si", 0.1667, 1.0, 0.4592], ["Si", 0.3333, 0.3333, 0.4592], ["Si", 0.5, 0.6667, 0.4592], ["Si", 0.5, 0.1667, 0.4592], ["Si", 0.6667, 0.5, 0.4592], ["Si", 0.8333, 0.8333, 0.4592], ["Si", 0.6667, 1.0, 0.4592], ["Si", 0.8333, 0.3333, 0.4592], ["Si", 0.0, 0.6667, 0.4592], ["Si", 0.0, 0.1667, 0.4592], ["C", 0.1667, 0.6667, 0.4463], ["C", 0.3333, 0.0, 0.4463], ["C", 0.1667, 0.1667, 0.4463], ["C", 0.3333, 0.5, 0.4463], ["C", 0.5, 0.8333, 0.4463], ["C", 0.5, 0.3333, 0.4463], ["C", 0.6667, 0.6667, 0.4463], ["C", 0.8333, 0.0, 0.4463], ["C", 0.6667, 0.1667, 0.4463], ["C", 0.8333, 0.5, 0.4463], ["C", 0.0, 0.8333, 0.4463], ["C", 0.0, 0.3333, 0.4463], ["Si", 0.1667, 0.6667, 0.4075], ["Si", 0.3333, 0.0, 0.4075], ["Si", 0.1667, 0.1667, 0.4075], ["Si", 0.3333, 0.5, 0.4075], ["Si", 0.5, 0.8333, 0.4075], ["Si", 0.5, 0.3333, 0.4075], ["Si", 0.6667, 0.6667, 0.4075], ["Si", 0.8333, 0.0, 0.4075], ["Si", 0.6667, 0.1667, 0.4075], ["Si", 0.8333, 0.5, 0.4075], ["Si", 0.0, 0.8333, 0.4075], ["Si", 0.0, 0.3333, 0.4075], ["C", 1.0, 0.5, 0.3947], ["C", 0.1667, 0.8333, 0.3947], ["C", 0.0, 0.0, 0.3947], ["C", 0.1667, 0.3333, 0.3947], ["C", 0.3333, 0.6667, 0.3947], ["C", 0.3333, 0.1667, 0.3947], ["C", 0.5, 0.5, 0.3947], ["C", 0.6667, 0.8333, 0.3947], ["C", 0.5, 1.0, 0.3947], ["C", 0.6667, 0.3333, 0.3947], ["C", 0.8333, 0.6667, 0.3947], ["C", 0.8333, 0.1667, 0.3947], ["Si", 1.0, 0.5, 0.3558], ["Si", 0.1667, 0.8333, 0.3558], ["Si", 0.0, 0.0, 0.3558], ["Si", 0.1667, 0.3333, 0.3558], ["Si", 0.3333, 0.6667, 0.3558], ["Si", 0.3333, 0.1667, 0.3558], ["Si", 0.5, 0.5, 0.3558], ["Si", 0.6667, 0.8333, 0.3558], ["Si", 0.5, 1.0, 0.3558], ["Si", 0.6667, 0.3333, 0.3558], ["Si", 0.8333, 0.6667, 0.3558], ["Si", 0.8333, 0.1667, 0.3558], ["C", 0.1667, 0.6667, 0.3429], ["C", 0.3333, 0.0, 0.3429], ["C", 0.1667, 0.1667, 0.3429], ["C", 0.3333, 0.5, 0.3429], ["C", 0.5, 0.8333, 0.3429], ["C", 0.5, 0.3333, 0.3429], ["C", 0.6667, 0.6667, 0.3429], ["C", 0.8333, 0.0, 0.3429], ["C", 0.6667, 0.1667, 0.3429], ["C", 0.8333, 0.5, 0.3429], ["C", 0.0, 0.8333, 0.3429], ["C", 0.0, 0.3333, 0.3429], ["H", 0.1667, 0.6667, 0.3209], ["H", 0.3333, 0.0, 0.3209], ["H", 0.1667, 0.1667, 0.3209], ["H", 0.3333, 0.5, 0.3209], ["H", 0.5, 0.8333, 0.3209], ["H", 0.5, 0.3333, 0.3209], ["H", 0.6667, 0.6667, 0.3209], ["H", 0.8333, 0.0, 0.3209], ["H", 0.6667, 0.1667, 0.3209], ["H", 0.8333, 0.5, 0.3209], ["H", 0.0, 0.8333, 0.3209], ["H", 0.0, 0.3333, 0.3209], ["Si", 0.006, 0.5012, 0.0003], ["Si", 0.1677, 0.8337, 0.9989], ["Si", 0.9996, 0.9992, 0.9972], ["Si", 0.1959, 0.3441, 0.0003], ["Si", 0.3344, 0.6718, 0.0018], ["Si", 0.331, 0.1642, 0.0092], ["Si", 0.4714, 0.4819, 0.9993], ["Si", 0.6642, 0.834, 0.9961], ["Si", 0.5066, 0.0133, 0.0007], ["Si", 0.6636, 0.3402, 0.9988], ["Si", 0.8344, 0.664, 0.9955], ["Si", 0.8385, 0.1742, 0.9975], ["C", 0.1672, 0.6704, 0.0135], ["C", 0.3331, 0.9981, 0.0141], ["C", 0.1633, 0.1641, 0.0134], ["C", 0.3354, 0.5111, 0.0168], ["C", 0.504, 0.8414, 0.012], ["C", 0.4966, 0.3328, 0.0146], ["C", 0.6591, 0.6594, 0.008], ["C", 0.8329, 0.0008, 0.0103], ["C", 0.6736, 0.1766, 0.0126], ["C", 0.8359, 0.5023, 0.0119], ["C", 0.9983, 0.8329, 0.0109], ["C", 0.011, 0.3342, 0.0112], ["Si", 0.1661, 0.667, 0.0518], ["Si", 0.3331, 0.9986, 0.0529], ["Si", 0.1645, 0.166, 0.0526], ["Si", 0.3335, 0.502, 0.0535], ["Si", 0.5019, 0.835, 0.0512], ["Si", 0.5008, 0.3345, 0.0529], ["Si", 0.6649, 0.6652, 0.0498], ["Si", 0.8327, 0.9997, 0.0503], ["Si", 0.6689, 0.1688, 0.0513], ["Si", 0.834, 0.5009, 0.0509], ["Si", 0.9987, 0.8323, 0.0505], ["Si", 0.0023, 0.3334, 0.0509], ["C", 0.1667, 0.5, 0.0645], ["C", 0.3333, 0.8333, 0.0645], ["C", 0.1667, 1.0, 0.0645], ["C", 0.3333, 0.3333, 0.0645], ["C", 0.5, 0.6667, 0.0645], ["C", 0.5, 0.1667, 0.0645], ["C", 0.6667, 0.5, 0.0645], ["C", 0.8333, 0.8333, 0.0645], ["C", 0.6667, 1.0, 0.0645], ["C", 0.8333, 0.3333, 0.0645], ["C", 0.0, 0.6667, 0.0645], ["C", 0.0, 0.1667, 0.0645], ["Si", 0.1667, 0.5, 0.1034], ["Si", 0.3333, 0.8333, 0.1034], ["Si", 0.1667, 1.0, 0.1034], ["Si", 0.3333, 0.3333, 0.1034], ["Si", 0.5, 0.6667, 0.1034], ["Si", 0.5, 0.1667, 0.1034], ["Si", 0.6667, 0.5, 0.1034], ["Si", 0.8333, 0.8333, 0.1034], ["Si", 0.6667, 1.0, 0.1034], ["Si", 0.8333, 0.3333, 0.1034], ["Si", 0.0, 0.6667, 0.1034], ["Si", 0.0, 0.1667, 0.1034], ["C", 0.1667, 0.6667, 0.1163], ["C", 0.3333, 0.0, 0.1163], ["C", 0.1667, 0.1667, 0.1163], ["C", 0.3333, 0.5, 0.1163], ["C", 0.5, 0.8333, 0.1163], ["C", 0.5, 0.3333, 0.1163], ["C", 0.6667, 0.6667, 0.1163], ["C", 0.8333, 0.0, 0.1163], ["C", 0.6667, 0.1667, 0.1163], ["C", 0.8333, 0.5, 0.1163], ["C", 0.0, 0.8333, 0.1163], ["C", 0.0, 0.3333, 0.1163], ["Si", 0.1667, 0.6667, 0.1551], ["Si", 0.3333, 0.0, 0.1551], ["Si", 0.1667, 0.1667, 0.1551], ["Si", 0.3333, 0.5, 0.1551], ["Si", 0.5, 0.8333, 0.1551], ["Si", 0.5, 0.3333, 0.1551], ["Si", 0.6667, 0.6667, 0.1551], ["Si", 0.8333, 0.0, 0.1551], ["Si", 0.6667, 0.1667, 0.1551], ["Si", 0.8333, 0.5, 0.1551], ["Si", 0.0, 0.8333, 0.1551], ["Si", 0.0, 0.3333, 0.1551], ["C", 1.0, 0.5, 0.1679], ["C", 0.1667, 0.8333, 0.1679], ["C", 0.0, 0.0, 0.1679], ["C", 0.1667, 0.3333, 0.1679], ["C", 0.3333, 0.6667, 0.1679], ["C", 0.3333, 0.1667, 0.1679], ["C", 0.5, 0.5, 0.1679], ["C", 0.6667, 0.8333, 0.1679], ["C", 0.5, 1.0, 0.1679], ["C", 0.6667, 0.3333, 0.1679], ["C", 0.8333, 0.6667, 0.1679], ["C", 0.8333, 0.1667, 0.1679], ["Si", 1.0, 0.5, 0.2068], ["Si", 0.1667, 0.8333, 0.2068], ["Si", 0.0, 0.0, 0.2068], ["Si", 0.1667, 0.3333, 0.2068], ["Si", 0.3333, 0.6667, 0.2068], ["Si", 0.3333, 0.1667, 0.2068], ["Si", 0.5, 0.5, 0.2068], ["Si", 0.6667, 0.8333, 0.2068], ["Si", 0.5, 1.0, 0.2068], ["Si", 0.6667, 0.3333, 0.2068], ["Si", 0.8333, 0.6667, 0.2068], ["Si", 0.8333, 0.1667, 0.2068], ["C", 0.1667, 0.6667, 0.2197], ["C", 0.3333, 0.0, 0.2197], ["C", 0.1667, 0.1667, 0.2197], ["C", 0.3333, 0.5, 0.2197], ["C", 0.5, 0.8333, 0.2197], ["C", 0.5, 0.3333, 0.2197], ["C", 0.6667, 0.6667, 0.2197], ["C", 0.8333, 0.0, 0.2197], ["C", 0.6667, 0.1667, 0.2197], ["C", 0.8333, 0.5, 0.2197], ["C", 0.0, 0.8333, 0.2197], ["C", 0.0, 0.3333, 0.2197], ["H", 0.1667, 0.6667, 0.2417], ["H", 0.3333, 0.0, 0.2417], ["H", 0.1667, 0.1667, 0.2417], ["H", 0.3333, 0.5, 0.2417], ["H", 0.5, 0.8333, 0.2417], ["H", 0.5, 0.3333, 0.2417], ["H", 0.6667, 0.6667, 0.2417], ["H", 0.8333, 0.0, 0.2417], ["H", 0.6667, 0.1667, 0.2417], ["H", 0.8333, 0.5, 0.2417], ["H", 0.0, 0.8333, 0.2417], ["H", 0.0, 0.3333, 0.2417], ["O", 0.394, 0.3318, 0.6597], ["O", 0.0143, 0.0104, 0.9639], ["O", 0.8299, 0.6897, 0.5956], ["La", 0.0245, 0.8231, 0.7576], ["N", 0.9727, 0.5511, 0.7731], ["O", 0.5252, 0.6806, 0.7109], ["O", 0.9826, 0.48, 0.8412], ["La", 0.0233, 0.3351, 0.6181], ["O", 0.3753, 0.1693, 0.5966], ["La", 0.8622, 0.571, 0.8124], ["N", 0.0355, 0.3735, 0.7265], ["N", 0.7925, 0.821, 0.9012], ["La", 0.8128, 0.3018, 0.7588], ["La", 0.2555, 0.7737, 0.6273], ["O", 0.0715, 0.0128, 0.7265], ["N", 0.4952, 0.3295, 0.9072], ["N", 0.4212, 0.6371, 0.9112], ["O", 0.5001, 0.0411, 0.9682], ["N", 0.8615, 0.7003, 0.72], ["La", 0.3956, 0.2048, 0.9466], ["O", 0.3533, 0.6447, 0.6573], ["N", 0.7605, 0.3286, 0.6638], ["O", 0.7993, 0.1514, 0.5996], ["La", 0.7649, 0.7903, 0.6873], ["La", 0.6202, 0.621, 0.9318], ["La", 0.6142, 0.5385, 0.7412], ["O", 0.8479, 0.6671, 0.9614], ["O", 0.6867, 0.8326, 0.8344], ["O", 0.8403, 0.1909, 0.9638], ["O", 0.3332, 0.6632, 0.9687], ["N", 0.0533, 0.5962, 0.9128], ["La", 0.202, 0.1365, 0.6283], ["La", 0.2553, 0.946, 0.8267], ["N", 0.621, 0.5339, 0.7922], ["O", 0.0573, 0.155, 0.8506], ["La", 0.4527, 0.2824, 0.8013], ["La", 0.8252, 0.3951, 0.9384], ["La", 0.429, 0.861, 0.938], ["La", 0.1931, 0.5866, 0.7552], ["La", 0.4606, 0.5643, 0.6209], ["N", 0.586, 0.1735, 0.7878], ["La", 0.0703, 0.3348, 0.8213], ["O", 0.1189, 0.2501, 0.9139], ["O", 0.3283, 0.9928, 0.9152], ["La", 0.4188, 0.9965, 0.7549], ["O", 0.9873, 0.946, 0.6618], ["N", 0.6132, 0.7719, 0.5965], ["N", 0.6368, 0.3574, 0.965], ["La", 0.4657, 0.85, 0.6899], ["O", 0.1014, 0.8291, 0.8653], ["N", 0.3319, 0.3841, 0.9724], ["O", 0.4737, 0.965, 0.5966], ["O", 0.1896, 0.8461, 0.9659], ["La", 0.8591, 0.1982, 0.6866], ["O", 0.0487, 0.6887, 0.663], ["La", 0.1419, 0.9161, 0.6892], ["O", 0.4509, 0.9262, 0.8501], ["La", 0.6449, 0.0173, 0.8119], ["La", 0.4736, 0.6294, 0.8088], ["O", 0.0149, 0.498, 0.9671], ["O", 0.4484, 0.8259, 0.7853], ["O", 0.3116, 0.6484, 0.5961], ["O", 0.2592, 0.43, 0.7854], ["O", 0.6891, 0.6509, 0.6491], ["La", 0.5332, 0.2578, 0.6911], ["La", 0.5724, 0.813, 0.8778], ["O", 0.0708, 0.2838, 0.6619], ["La", 0.93, 0.9093, 0.853], ["N", 0.3706, 0.1758, 0.8461], ["La", 0.8037, 0.9087, 0.6232], ["La", 0.0539, 0.8062, 0.926], ["La", 0.9399, 0.5464, 0.7035], ["La", 0.5829, 0.1599, 0.6237], ["O", 0.1582, 0.849, 0.5964], ["N", 0.3897, 0.3366, 0.7237], ["N", 0.2068, 0.7936, 0.7294], ["La", 0.2004, 0.4722, 0.9368], ["O", 0.2575, 0.0653, 0.7785], ["O", 0.312, 0.5133, 0.8466], ["O", 0.6955, 0.965, 0.6701], ["O", 0.6797, 0.3632, 0.5973], ["O", 0.6605, 0.8365, 0.9621], ["La", 0.8718, 0.042, 0.9291], ["La", 0.8384, 0.5616, 0.6312], ["O", 0.8755, 0.1811, 0.7939], ["O", 0.001, 0.5247, 0.5986], ["La", 0.2981, 0.4371, 0.6869], ["O", 0.6392, 0.0191, 0.9061], ["N", 0.2252, 0.3482, 0.6002], ["La", 0.1776, 0.2256, 0.7488], ["O", 0.7083, 0.3904, 0.7249], ["O", 0.5712, 0.0723, 0.7163], ["La", 0.2923, 0.3162, 0.8768], ["O", 0.3755, 0.9986, 0.6615], ["La", 0.501, 0.1317, 0.8821], ["N", 0.0096, 0.0368, 0.5988], ["O", 0.995, 0.8183, 0.8108], ["La", 0.1558, 0.6406, 0.871]]}, "structure_after_r2scan": {"lattice_angstrom": [[9.228, 5.328, 0.0], [-9.228, 5.328, 0.0], [0.0, 0.0, 48.709]], "sites_fractional": [["Si", 0.0034, 0.5052, 0.5646], ["Si", 0.1639, 0.8385, 0.5633], ["Si", 0.0007, 0.0078, 0.5647], ["Si", 0.1847, 0.3326, 0.5649], ["Si", 0.3322, 0.667, 0.5616], ["Si", 0.3398, 0.1641, 0.5629], ["Si", 0.5029, 0.5009, 0.5529], ["Si", 0.6558, 0.8235, 0.5636], ["Si", 0.4912, 0.9892, 0.5627], ["Si", 0.6721, 0.3406, 0.5632], ["Si", 0.8368, 0.6717, 0.5631], ["Si", 0.8233, 0.1589, 0.5647], ["C", 0.1658, 0.6691, 0.5502], ["C", 0.3323, 0.9977, 0.5491], ["C", 0.173, 0.1664, 0.5499], ["C", 0.3354, 0.5019, 0.5485], ["C", 0.4973, 0.8304, 0.5486], ["C", 0.5031, 0.3333, 0.5493], ["C", 0.6703, 0.6669, 0.5484], ["C", 0.8273, 0.9966, 0.5509], ["C", 0.6617, 0.1659, 0.5512], ["C", 0.8377, 0.5035, 0.5503], ["C", 0.9993, 0.8383, 0.5502], ["C", 0.0029, 0.3314, 0.5539], ["Si", 0.1661, 0.6677, 0.5114], ["Si", 0.3322, 0.9988, 0.5109], ["Si", 0.1671, 0.1658, 0.5115], ["Si", 0.3327, 0.5001, 0.5097], ["Si", 0.4997, 0.8335, 0.5107], ["Si", 0.5004, 0.3322, 0.5099], ["Si", 0.6683, 0.6678, 0.5098], ["Si", 0.8319, 0.9995, 0.5119], ["Si", 0.6659, 0.1662, 0.5117], ["Si", 0.835, 0.5008, 0.5114], ["Si", 0.0002, 0.8346, 0.5115], ["Si", 0.0004, 0.3321, 0.5127], ["C", 0.1667, 0.5, 0.4981], ["C", 0.3333, 0.8333, 0.4981], ["C", 0.1667, 1.0, 0.4981], ["C", 0.3333, 0.3333, 0.4981], ["C", 0.5, 0.6667, 0.4981], ["C", 0.5, 0.1667, 0.4981], ["C", 0.6667, 0.5, 0.4981], ["C", 0.8333, 0.8333, 0.4981], ["C", 0.6667, 1.0, 0.4981], ["C", 0.8333, 0.3333, 0.4981], ["C", 0.0, 0.6667, 0.4981], ["C", 0.0, 0.1667, 0.4981], ["Si", 0.1667, 0.5, 0.4592], ["Si", 0.3333, 0.8333, 0.4592], ["Si", 0.1667, 1.0, 0.4592], ["Si", 0.3333, 0.3333, 0.4592], ["Si", 0.5, 0.6667, 0.4592], ["Si", 0.5, 0.1667, 0.4592], ["Si", 0.6667, 0.5, 0.4592], ["Si", 0.8333, 0.8333, 0.4592], ["Si", 0.6667, 1.0, 0.4592], ["Si", 0.8333, 0.3333, 0.4592], ["Si", 0.0, 0.6667, 0.4592], ["Si", 0.0, 0.1667, 0.4592], ["C", 0.1667, 0.6667, 0.4463], ["C", 0.3333, 0.0, 0.4463], ["C", 0.1667, 0.1667, 0.4463], ["C", 0.3333, 0.5, 0.4463], ["C", 0.5, 0.8333, 0.4463], ["C", 0.5, 0.3333, 0.4463], ["C", 0.6667, 0.6667, 0.4463], ["C", 0.8333, 0.0, 0.4463], ["C", 0.6667, 0.1667, 0.4463], ["C", 0.8333, 0.5, 0.4463], ["C", 0.0, 0.8333, 0.4463], ["C", 0.0, 0.3333, 0.4463], ["Si", 0.1667, 0.6667, 0.4075], ["Si", 0.3333, 0.0, 0.4075], ["Si", 0.1667, 0.1667, 0.4075], ["Si", 0.3333, 0.5, 0.4075], ["Si", 0.5, 0.8333, 0.4075], ["Si", 0.5, 0.3333, 0.4075], ["Si", 0.6667, 0.6667, 0.4075], ["Si", 0.8333, 0.0, 0.4075], ["Si", 0.6667, 0.1667, 0.4075], ["Si", 0.8333, 0.5, 0.4075], ["Si", 0.0, 0.8333, 0.4075], ["Si", 0.0, 0.3333, 0.4075], ["C", 1.0, 0.5, 0.3947], ["C", 0.1667, 0.8333, 0.3947], ["C", 0.0, 0.0, 0.3947], ["C", 0.1667, 0.3333, 0.3947], ["C", 0.3333, 0.6667, 0.3947], ["C", 0.3333, 0.1667, 0.3947], ["C", 0.5, 0.5, 0.3947], ["C", 0.6667, 0.8333, 0.3947], ["C", 0.5, 1.0, 0.3947], ["C", 0.6667, 0.3333, 0.3947], ["C", 0.8333, 0.6667, 0.3947], ["C", 0.8333, 0.1667, 0.3947], ["Si", 1.0, 0.5, 0.3558], ["Si", 0.1667, 0.8333, 0.3558], ["Si", 0.0, 0.0, 0.3558], ["Si", 0.1667, 0.3333, 0.3558], ["Si", 0.3333, 0.6667, 0.3558], ["Si", 0.3333, 0.1667, 0.3558], ["Si", 0.5, 0.5, 0.3558], ["Si", 0.6667, 0.8333, 0.3558], ["Si", 0.5, 1.0, 0.3558], ["Si", 0.6667, 0.3333, 0.3558], ["Si", 0.8333, 0.6667, 0.3558], ["Si", 0.8333, 0.1667, 0.3558], ["C", 0.1667, 0.6667, 0.3429], ["C", 0.3333, 0.0, 0.3429], ["C", 0.1667, 0.1667, 0.3429], ["C", 0.3333, 0.5, 0.3429], ["C", 0.5, 0.8333, 0.3429], ["C", 0.5, 0.3333, 0.3429], ["C", 0.6667, 0.6667, 0.3429], ["C", 0.8333, 0.0, 0.3429], ["C", 0.6667, 0.1667, 0.3429], ["C", 0.8333, 0.5, 0.3429], ["C", 0.0, 0.8333, 0.3429], ["C", 0.0, 0.3333, 0.3429], ["H", 0.1667, 0.6667, 0.3209], ["H", 0.3333, 0.0, 0.3209], ["H", 0.1667, 0.1667, 0.3209], ["H", 0.3333, 0.5, 0.3209], ["H", 0.5, 0.8333, 0.3209], ["H", 0.5, 0.3333, 0.3209], ["H", 0.6667, 0.6667, 0.3209], ["H", 0.8333, 0.0, 0.3209], ["H", 0.6667, 0.1667, 0.3209], ["H", 0.8333, 0.5, 0.3209], ["H", 0.0, 0.8333, 0.3209], ["H", 0.0, 0.3333, 0.3209], ["Si", 0.9992, 0.4983, 0.9992], ["Si", 0.1667, 0.8316, 0.9994], ["Si", 0.0006, 0.998, 0.9985], ["Si", 0.1922, 0.3392, 0.0012], ["Si", 0.3278, 0.6633, 0.0017], ["Si", 0.331, 0.1669, 0.008], ["Si", 0.4706, 0.4771, 0.0003], ["Si", 0.6629, 0.8293, 0.997], ["Si", 0.5051, 0.0112, 0.9999], ["Si", 0.662, 0.3401, 0.9979], ["Si", 0.8346, 0.6655, 0.9969], ["Si", 0.8374, 0.1674, 0.9977], ["C", 0.163, 0.6656, 0.0133], ["C", 0.3331, 0.9993, 0.0134], ["C", 0.1622, 0.1622, 0.0144], ["C", 0.3335, 0.507, 0.0169], ["C", 0.4996, 0.8367, 0.0111], ["C", 0.4985, 0.3315, 0.0151], ["C", 0.6586, 0.6578, 0.0089], ["C", 0.8313, 0.9968, 0.0109], ["C", 0.673, 0.1743, 0.0118], ["C", 0.8329, 0.5007, 0.012], ["C", 0.9991, 0.8323, 0.0118], ["C", 0.0084, 0.3325, 0.0105], ["Si", 0.165, 0.666, 0.0516], ["Si", 0.3331, 0.9994, 0.0525], ["Si", 0.1646, 0.1655, 0.0529], ["Si", 0.3333, 0.5016, 0.0536], ["Si", 0.5008, 0.8343, 0.0509], ["Si", 0.5011, 0.3338, 0.053], ["Si", 0.6643, 0.6642, 0.0501], ["Si", 0.8323, 0.9989, 0.0505], ["Si", 0.6688, 0.1687, 0.0509], ["Si", 0.8334, 0.5003, 0.0508], ["Si", 0.999, 0.8321, 0.0509], ["Si", 0.0022, 0.3333, 0.0507], ["C", 0.1667, 0.5, 0.0645], ["C", 0.3333, 0.8333, 0.0645], ["C", 0.1667, 1.0, 0.0645], ["C", 0.3333, 0.3333, 0.0645], ["C", 0.5, 0.6667, 0.0645], ["C", 0.5, 0.1667, 0.0645], ["C", 0.6667, 0.5, 0.0645], ["C", 0.8333, 0.8333, 0.0645], ["C", 0.6667, 1.0, 0.0645], ["C", 0.8333, 0.3333, 0.0645], ["C", 0.0, 0.6667, 0.0645], ["C", 0.0, 0.1667, 0.0645], ["Si", 0.1667, 0.5, 0.1034], ["Si", 0.3333, 0.8333, 0.1034], ["Si", 0.1667, 1.0, 0.1034], ["Si", 0.3333, 0.3333, 0.1034], ["Si", 0.5, 0.6667, 0.1034], ["Si", 0.5, 0.1667, 0.1034], ["Si", 0.6667, 0.5, 0.1034], ["Si", 0.8333, 0.8333, 0.1034], ["Si", 0.6667, 1.0, 0.1034], ["Si", 0.8333, 0.3333, 0.1034], ["Si", 0.0, 0.6667, 0.1034], ["Si", 0.0, 0.1667, 0.1034], ["C", 0.1667, 0.6667, 0.1163], ["C", 0.3333, 0.0, 0.1163], ["C", 0.1667, 0.1667, 0.1163], ["C", 0.3333, 0.5, 0.1163], ["C", 0.5, 0.8333, 0.1163], ["C", 0.5, 0.3333, 0.1163], ["C", 0.6667, 0.6667, 0.1163], ["C", 0.8333, 0.0, 0.1163], ["C", 0.6667, 0.1667, 0.1163], ["C", 0.8333, 0.5, 0.1163], ["C", 0.0, 0.8333, 0.1163], ["C", 0.0, 0.3333, 0.1163], ["Si", 0.1667, 0.6667, 0.1551], ["Si", 0.3333, 0.0, 0.1551], ["Si", 0.1667, 0.1667, 0.1551], ["Si", 0.3333, 0.5, 0.1551], ["Si", 0.5, 0.8333, 0.1551], ["Si", 0.5, 0.3333, 0.1551], ["Si", 0.6667, 0.6667, 0.1551], ["Si", 0.8333, 0.0, 0.1551], ["Si", 0.6667, 0.1667, 0.1551], ["Si", 0.8333, 0.5, 0.1551], ["Si", 0.0, 0.8333, 0.1551], ["Si", 0.0, 0.3333, 0.1551], ["C", 1.0, 0.5, 0.1679], ["C", 0.1667, 0.8333, 0.1679], ["C", 0.0, 0.0, 0.1679], ["C", 0.1667, 0.3333, 0.1679], ["C", 0.3333, 0.6667, 0.1679], ["C", 0.3333, 0.1667, 0.1679], ["C", 0.5, 0.5, 0.1679], ["C", 0.6667, 0.8333, 0.1679], ["C", 0.5, 1.0, 0.1679], ["C", 0.6667, 0.3333, 0.1679], ["C", 0.8333, 0.6667, 0.1679], ["C", 0.8333, 0.1667, 0.1679], ["Si", 1.0, 0.5, 0.2068], ["Si", 0.1667, 0.8333, 0.2068], ["Si", 0.0, 0.0, 0.2068], ["Si", 0.1667, 0.3333, 0.2068], ["Si", 0.3333, 0.6667, 0.2068], ["Si", 0.3333, 0.1667, 0.2068], ["Si", 0.5, 0.5, 0.2068], ["Si", 0.6667, 0.8333, 0.2068], ["Si", 0.5, 1.0, 0.2068], ["Si", 0.6667, 0.3333, 0.2068], ["Si", 0.8333, 0.6667, 0.2068], ["Si", 0.8333, 0.1667, 0.2068], ["C", 0.1667, 0.6667, 0.2197], ["C", 0.3333, 0.0, 0.2197], ["C", 0.1667, 0.1667, 0.2197], ["C", 0.3333, 0.5, 0.2197], ["C", 0.5, 0.8333, 0.2197], ["C", 0.5, 0.3333, 0.2197], ["C", 0.6667, 0.6667, 0.2197], ["C", 0.8333, 0.0, 0.2197], ["C", 0.6667, 0.1667, 0.2197], ["C", 0.8333, 0.5, 0.2197], ["C", 0.0, 0.8333, 0.2197], ["C", 0.0, 0.3333, 0.2197], ["H", 0.1667, 0.6667, 0.2417], ["H", 0.3333, 0.0, 0.2417], ["H", 0.1667, 0.1667, 0.2417], ["H", 0.3333, 0.5, 0.2417], ["H", 0.5, 0.8333, 0.2417], ["H", 0.5, 0.3333, 0.2417], ["H", 0.6667, 0.6667, 0.2417], ["H", 0.8333, 0.0, 0.2417], ["H", 0.6667, 0.1667, 0.2417], ["H", 0.8333, 0.5, 0.2417], ["H", 0.0, 0.8333, 0.2417], ["H", 0.0, 0.3333, 0.2417], ["O", 0.4158, 0.2862, 0.6573], ["O", 0.0203, 0.0126, 0.9654], ["O", 0.83, 0.6788, 0.5963], ["La", 0.9994, 0.7669, 0.758], ["N", 0.9376, 0.469, 0.7729], ["O", 0.5256, 0.6309, 0.7085], ["O", 0.9625, 0.4119, 0.8391], ["La", 0.0261, 0.3174, 0.618], ["O", 0.3758, 0.1678, 0.5955], ["La", 0.8334, 0.4993, 0.812], ["N", 0.0113, 0.2994, 0.7275], ["N", 0.7824, 0.774, 0.9023], ["La", 0.7768, 0.2194, 0.7583], ["La", 0.2518, 0.7536, 0.6261], ["O", 0.0224, 0.9459, 0.7232], ["N", 0.4605, 0.2546, 0.9063], ["N", 0.413, 0.6009, 0.9144], ["O", 0.501, 0.0356, 0.9669], ["N", 0.8286, 0.6309, 0.7221], ["La", 0.3725, 0.1611, 0.9462], ["O", 0.3589, 0.6185, 0.654], ["N", 0.7638, 0.2919, 0.6641], ["O", 0.7985, 0.1523, 0.5987], ["La", 0.7873, 0.7692, 0.6916], ["La", 0.6165, 0.5859, 0.9373], ["La", 0.5924, 0.4743, 0.7415], ["O", 0.8448, 0.6744, 0.9631], ["O", 0.6541, 0.7537, 0.8356], ["O", 0.841, 0.1706, 0.9636], ["O", 0.3148, 0.6378, 0.9688], ["N", 0.0244, 0.5213, 0.9106], ["La", 0.1996, 0.1112, 0.6279], ["La", 0.2278, 0.873, 0.8266], ["N", 0.5895, 0.4579, 0.7927], ["O", 0.0199, 0.0807, 0.8514], ["La", 0.4198, 0.2058, 0.7994], ["La", 0.7994, 0.333, 0.9373], ["La", 0.4399, 0.8365, 0.9405], ["La", 0.1564, 0.5101, 0.756], ["La", 0.4642, 0.5572, 0.6176], ["N", 0.5511, 0.0922, 0.788], ["La", 0.0382, 0.2587, 0.8204], ["O", 0.1089, 0.2081, 0.9143], ["O", 0.3059, 0.9227, 0.9141], ["La", 0.3898, 0.9127, 0.7556], ["O", 0.0079, 0.9124, 0.66], ["N", 0.62, 0.7745, 0.5968], ["N", 0.6332, 0.3553, 0.9636], ["La", 0.4765, 0.8062, 0.6878], ["O", 0.0745, 0.7563, 0.864], ["N", 0.3338, 0.3703, 0.9736], ["O", 0.4713, 0.9607, 0.5959], ["O", 0.1881, 0.8408, 0.9664], ["La", 0.8837, 0.1695, 0.6847], ["O", 0.0431, 0.6492, 0.6644], ["La", 0.1473, 0.87, 0.6892], ["O", 0.4201, 0.8507, 0.8505], ["La", 0.6156, 0.9422, 0.813], ["La", 0.4454, 0.5535, 0.8104], ["O", 0.9927, 0.491, 0.9658], ["O", 0.4275, 0.7496, 0.7861], ["O", 0.3205, 0.6462, 0.5947], ["O", 0.227, 0.3561, 0.7846], ["O", 0.6981, 0.637, 0.6505], ["La", 0.526, 0.1962, 0.6914], ["La", 0.5578, 0.7598, 0.8801], ["O", 0.0935, 0.2527, 0.6595], ["La", 0.9022, 0.8346, 0.8543], ["N", 0.3376, 0.1022, 0.8443], ["La", 0.8095, 0.8817, 0.6251], ["La", 0.043, 0.7392, 0.9281], ["La", 0.9185, 0.4927, 0.7051], ["La", 0.5841, 0.1532, 0.6229], ["O", 0.1619, 0.8491, 0.5968], ["N", 0.3671, 0.2744, 0.7205], ["N", 0.1678, 0.7252, 0.731], ["La", 0.1914, 0.438, 0.9371], ["O", 0.2269, 0.9923, 0.7749], ["O", 0.274, 0.4319, 0.8465], ["O", 0.7103, 0.9326, 0.6721], ["O", 0.6777, 0.3586, 0.597], ["O", 0.6573, 0.8243, 0.9628], ["La", 0.8703, 0.0035, 0.9298], ["La", 0.8371, 0.5437, 0.6321], ["O", 0.8415, 0.1021, 0.7933], ["O", 0.0075, 0.5177, 0.5989], ["La", 0.3293, 0.4025, 0.6833], ["O", 0.6304, 0.9787, 0.9055], ["N", 0.2314, 0.3479, 0.599], ["La", 0.1511, 0.1644, 0.7453], ["O", 0.6865, 0.3263, 0.7258], ["O", 0.5436, 0.0056, 0.7184], ["La", 0.2564, 0.2414, 0.8761], ["O", 0.3739, 0.9521, 0.6617], ["La", 0.4715, 0.0645, 0.8816], ["N", 0.0056, 0.0362, 0.599], ["O", 0.9681, 0.7458, 0.8095], ["La", 0.133, 0.571, 0.87]]}, "definitions": "The barrier for holes is the channel's valence edge less the insulator's, and that for electrons is the insulator's conduction edge less the channel's. By our own rule, the glass's valence edge passes over one filled level for every 20 anions, which in oxides usually puts it 0.2 to 0.7 eV under the highest, and with nitrogen can put it further. Its conduction edge passes over up to as many empty levels that are spread over fewer than ten atoms.", "run_times": ["r²SCAN and HSE06 on the channel's crystal (8 atoms): 8 s on 16 vCPUs (Intel Xeon).", "melt, quench and vibrations of the glass with PET-MAD, 6 runs (92 atoms): 809 to 1,671 s each on 4 vCPUs (AMD EPYC, Intel Xeon).", "r²SCAN relaxation of the glass in the DFT code, 6 runs (92 atoms): 412 to 1,314 s each on 16 vCPUs (AMD EPYC).", "levels of the glass in the DFT code, once with HSE06 and twice with dielectric-dependent PBE0, 6 runs (92 atoms): 327 to 481 s each on 16 vCPUs (AMD EPYC).", "melt and quench of the insulator on the channel with PET-MAD, 10 runs (266 atoms): 632 to 1,019 s each on 16 vCPUs (AMD EPYC, Intel Xeon).", "r²SCAN relaxation of the stack in the DFT code, 10 runs (362 atoms): 294 to 663 s each on 16 vCPUs (AMD EPYC, Intel Xeon)."]}